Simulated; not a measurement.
{"title": "Electromigration barriers: the Si adatom on NiSi(011)", "crystal": {"formula": "NiSi", "structure": "MnP type", "space group": "Pnma (62)", "r²SCAN conventional cell's edges in Å, and its angles": [5.111, 3.344, 5.57, 90.0, 90.0, 90.0]}, "face": "An ideal cut, bare and relaxed, with no search for a reconstruction or segregation. It has Si outermost. Of this plane's 4 ideal cuts it's the lowest in r²SCAN, at the exact composition. Of the 5 densest lattice planes that were compared, this has the lowest r²SCAN surface energy, as the mean of a cut's two sides. Those cuts are all between whole layers. A face with only part of its top layer wasn't among them, and can be lower.", "method": "Plane-wave PAW DFT, in a periodic slab of 104 atoms, 8.5 Å thick, with its lowest layers held, about 15 Å of vacuum and a dipole correction, at the perfect crystal's lattice at 0 K, with no spin–orbit coupling or zero-point energy. The learned potential PET-MAD proposed the starting structures, and gives none of the values. Structures and vibrations are r²SCAN's, without spin, with 0.25 eV of Gaussian smearing and k-points about 0.26 Å⁻¹ apart. Energies are single points on an interpolated mesh that is twice as fine, extrapolated from 0.15 eV of smearing to none, each with a search for lower electronic and magnetic states at 0.26 Å⁻¹. PBEsol and RPBE take those structures, scaled to their own volumes of the crystal. The smooth cutoff's middle is 480 eV in r²SCAN and 360 eV in the others.", "lab_check": "This method missed its lab check. The main method differed from 11 measured barriers of a metal's own adatom, on faces of Al, Cu, Ir, Rh and W, by 22% on average (9 too high), and gave no value for 1 more. Our limit for passing is 20%. Vacancies, formation energies and compounds' faces are unchecked.", "our_tests": "In r²SCAN, on pure metals, larger slabs moved 47 defects' easiest barriers on average by 5% of their mean size (0.29 eV at most, and 8 by over 10%), their formation energies by 10% (0.22 eV, and 22), and 39 activation energies by 4% (0.28 eV, and 7). Denser k-points moved barriers and activation energies by under 1% on average, and δD's prefactor by up to twofold. Compounds' faces weren't tested so. A search can miss a lower form or route. ", "about": "As this defect travels it carries 1 Si atom with it. A migration barrier is the highest saddle of the lowest route found on which the defect advances without end, over the lowest form that has the same atoms, which needn't lie on that route. How much it carries depends on its number too, so the activation energy adds its formation energy, with atoms taken from or given to the bulk. That is an effective energy at 300 °C, with the chemical potentials that the bulk's single defects set at the exact composition. δD is its number per area in equilibrium, with its vibrations' entropy, times its diffusion coefficient and an atom's volume, on a terrace with no steps or thermal expansion. Neither δD nor the activation energy is given where it forms for under 0.15 eV in this slab, since a face with so cheap a defect wouldn't stay as it was cut. Rates are from classical harmonic transition-state theory, with the forms in equilibrium with each other, and are poor for barriers under about 0.15 eV. All methods use r²SCAN's vibrations of all the free atoms, in which any mode under 0.6 THz counts as that, but for a saddle's unstable one. Diffusion is that of a walk on the listed hops. A hop with no prefactor of its own takes that of r²SCAN's limiting one, and a form with no vibrations of its own takes the entropy of r²SCAN's lowest. The walk's count of parallel paths can be threefold off. The temperatures stand for a working chip, an accelerated test and the hottest step in making its wiring, at zero pressure. The current's force isn't calculated here. Lengths are in Å, volumes in Å³, charges in e and moments in μB. Bader charges are rough, and are left out where the program found their basins unstable.", "search": {"about": "The potential tried the extra atom's hops, alone and in exchange with a neighbour. The defect could have at most two further misplaced atoms or empty sites, within about 5 Å, and no deeper than 1.6 Å. It sought no saddle over 7 eV. r²SCAN screened the likely hops by single points, and refined the lowest routes by climbing-image elastic bands.", "on the potential": {"forms": 10, "elastic bands": 97}, "in r²SCAN": {"single points": 15, "relaxations": 2, "elastic bands": 3}}, "supercell": [[10.2218, -6.4968, 0.0], [10.2218, 6.4968, 0.0], [0.0, 0.0, 24.0]], "top layers of the clean face, in r²SCAN": {"Si": {"mean Bader charge": 0.39}, "Ni": {"mean Bader charge": -0.49}}, "forms, with energies over each method's lowest": [{"form": 1, "energy, eV": {"r²SCAN": 0.0, "PBEsol": 0.0, "RPBE": 0.0}, "in r²SCAN": {"parts": [{"part": "Si adatom", "height over the top": 0.68, "straight beneath": "Si, 2.5 down", "neighbours": {"Ni": "1 at 2.30, 1 at 2.39, 1 at 2.65, 1 at 2.89", "Si": "1 at 2.32, 1 at 2.51"}, "Bader charge": 0.25}], "structure": {"elements, in order": "Si24Ni16Si33Ni32", "positions": [[11.8635, -1.8828, 6.5], [11.1356, -5.1312, 6.5], [14.419, -3.475, 7.4558], [13.6911, -0.2266, 7.4558], [11.8635, -0.1616, 9.3671], [11.1356, -3.41, 9.3671], [16.9744, -1.8828, 6.5], [6.0247, 1.3656, 6.5], [9.3081, 3.0218, 7.4558], [18.802, -0.2266, 7.4558], [16.9744, -0.1616, 9.3671], [6.0247, 3.0868, 9.3671], [11.8635, 4.614, 6.5], [11.1356, 1.3656, 6.5], [14.419, 3.0218, 7.4558], [3.4692, -0.2266, 7.4558], [1.6417, -0.1616, 9.3671], [11.1356, 3.0868, 9.3671], [6.7526, -1.8828, 6.5], [16.2465, 1.3656, 6.5], [9.3081, -3.475, 7.4558], [8.5802, -0.2266, 7.4558], [6.7526, -0.1616, 9.3671], [6.0247, -3.41, 9.3671], [10.2611, -1.5266, 8.2363], [12.7381, -4.775, 8.2363], [10.1826, -5.3584, 8.5866], [12.8165, -2.11, 8.5866], [15.372, -1.5266, 8.2363], [7.6271, 1.7218, 8.2363], [5.0717, 1.1384, 8.5866], [7.7056, 4.3868, 8.5866], [10.2611, 4.9703, 8.2363], [12.7381, 1.7218, 8.2363], [10.1826, 1.1384, 8.5866], [12.8165, 4.3868, 8.5866], [5.1501, -1.5266, 8.2363], [7.6271, -4.775, 8.2363], [15.2935, 1.1384, 8.5866], [7.7056, -2.11, 8.5866], [14.4169, -1.8162, 10.3343], [3.4736, 1.4252, 10.3269], [11.8214, -5.029, 12.2301], [11.1659, -1.7688, 12.2417], [4.2011, -0.2536, 13.2571], [13.7198, -3.4926, 13.1531], [11.8116, -3.4832, 15.0398], [0.9098, -0.2336, 14.9605], [9.2915, 4.6777, 10.3373], [8.5838, 1.4292, 10.346], [6.7046, 1.4777, 12.2529], [16.2703, -1.7876, 12.2544], [9.2804, -0.2544, 13.2879], [8.6056, 2.9895, 13.25], [6.9268, 3.0205, 15.0997], [5.9903, -0.2431, 15.0091], [4.1881, -1.8222, 10.3349], [13.7004, 1.4281, 10.3385], [11.8413, 1.4858, 12.2291], [11.1631, 4.7315, 12.2142], [14.4158, -0.2468, 13.2763], [13.7188, 2.9926, 13.2684], [11.9068, 3.0066, 14.9741], [11.1275, -0.2684, 14.9501], [9.3036, -1.8093, 10.3422], [8.5894, -5.0648, 10.3406], [16.9467, 1.4839, 12.2162], [6.0578, -1.7713, 12.2241], [19.5266, -0.2457, 13.2697], [8.5939, -3.4984, 13.2514], [6.7979, -3.4904, 14.9743], [16.2444, -0.245, 14.966], [3.8285, 2.9352, 15.643], [10.257, -6.3863, 11.1182], [12.7297, -3.1266, 11.1133], [10.1742, -3.6976, 11.4579], [12.829, -0.4566, 11.4632], [10.2882, -4.8074, 14.0062], [12.7553, -1.5833, 13.9872], [10.1982, -2.1939, 14.2252], [2.5984, 1.0725, 14.2111], [5.1511, 0.1081, 11.1165], [7.6266, 3.359, 11.1364], [5.0673, 2.7794, 11.4332], [17.9308, -0.4539, 11.4578], [5.1523, 1.7085, 14.081], [17.8347, -1.5692, 13.9771], [15.3479, -2.201, 14.3269], [7.6611, 1.0595, 14.2269], [10.2598, 0.1186, 11.1536], [12.7423, 3.3632, 11.1334], [10.1765, 2.7962, 11.4452], [2.6079, -0.4532, 11.445], [10.2999, 1.6785, 13.9717], [12.7207, 4.9338, 13.9557], [10.2301, 4.3045, 14.2033], [12.7921, 1.0561, 14.2185], [15.368, 0.1079, 11.1405], [7.628, -3.1285, 11.1191], [15.2837, 2.7932, 11.4455], [7.7115, -0.4475, 11.4518], [15.4082, 1.6829, 13.9832], [7.589, -1.5638, 13.9777], [5.1091, -2.187, 14.2181], [17.8996, 1.0622, 14.2013]]}}}, {"form": 2, "energy, eV": {"r²SCAN": 0.31, "PBEsol": 0.48, "RPBE": 0.23}, "in r²SCAN": {"parts": [{"part": "Si adatom", "height over the top": 1.45, "straight beneath": "Si, 9.9 down", "neighbours": {"Si": "1 at 2.28, 1 at 2.29", "Ni": "1 at 2.53, 1 at 2.83"}}]}}], "hops, with energies likewise": [{"hop": 1, "from form": 1, "to form": 1, "moves": ["Si goes 3.25 Å"], "saddle, eV": {"r²SCAN": 0.27, "PBEsol": 0.26, "RPBE": 0.22}, "r²SCAN Vineyard prefactor from form 1, THz": 1.4}, {"hop": 2, "from form": 1, "to form": 2, "moves": ["Si goes 2.66 Å"], "saddle, eV": {"r²SCAN": 0.44, "PBEsol": 0.5, "RPBE": 0.36}}, {"hop": 3, "from form": 2, "to form": 1, "moves": ["Si goes 2.22 Å, from Si's site to off the sites", "Si goes 2.18 Å, from off the sites to Si's site"], "saddle, eV": {"r²SCAN": 0.72, "PBEsol": 0.79, "RPBE": 0.63}, "r²SCAN Vineyard prefactor from form 1, THz": 4.9}], "directions": {"along [100]": {"the hops in one period of r²SCAN's route, each in some orientation and sense": [3, 2], "limiting hop": {"r²SCAN": 3, "PBEsol": 3, "RPBE": 3}, "migration barrier, eV": {"r²SCAN": 0.72, "PBEsol": 0.79, "RPBE": 0.63, "spread": "0.16 eV, or 23% of their mean size"}, "activation energy, with its formation, eV": {"r²SCAN": 0.88, "RPBE": 0.83, "spread": "0.04 eV, or 5% of their mean size"}, "rates": {"r²SCAN unstable mode, i THz": 2.7, "r²SCAN Vineyard prefactor from form 1, in the fixed cell, THz": 4.9, "log10 of the passages over one such saddle each way, per second, over the number of defects in the lowest form": {"100 °C": {"r²SCAN": 3.0, "PBEsol": 2.0, "RPBE": 4.2, "spread": 2.2}, "300 °C": {"r²SCAN": 6.4, "PBEsol": 5.7, "RPBE": 7.2, "spread": 1.5}, "400 °C": {"r²SCAN": 7.3, "PBEsol": 6.8, "RPBE": 8.0, "spread": 1.2}}}, "log10 of the defect's own diffusion coefficient at 300 °C, in cm²/s": {"r²SCAN": -8.2, "PBEsol": -8.8, "RPBE": -7.4}, "log10 of δD, in cm³/s": {"100 °C": {"r²SCAN": -20.6, "RPBE": -20.0, "spread": 0.6}, "300 °C": {"r²SCAN": -16.5, "RPBE": -16.1, "spread": 0.4}, "400 °C": {"r²SCAN": -15.3, "RPBE": -15.0, "spread": 0.3}}, "limiting saddle, in r²SCAN": {"moving atoms": [{"element": "Si", "off the straight line": 0.24, "neighbours": {"Ni": "1 at 2.21, 1 at 2.37, 1 at 2.76", "Si": "1 at 2.35, 1 at 2.42"}}, {"element": "Si", "off the straight line": 0.56, "neighbours": {"Ni": "1 at 2.26, 1 at 2.62, 1 at 2.74", "Si": "1 at 2.35, 1 at 2.38"}, "Bader charge": 0.23}], "structure": {"elements, in order": "Si24Ni16Si33Ni32", "positions": [[11.8635, -1.8828, 6.5], [11.1356, -5.1312, 6.5], [14.419, -3.475, 7.4558], [13.6911, -0.2266, 7.4558], [11.8635, -0.1616, 9.3671], [11.1356, -3.41, 9.3671], [16.9744, -1.8828, 6.5], [6.0247, 1.3656, 6.5], [9.3081, 3.0218, 7.4558], [18.802, -0.2266, 7.4558], [16.9744, -0.1616, 9.3671], [6.0247, 3.0868, 9.3671], [11.8635, 4.614, 6.5], [11.1356, 1.3656, 6.5], [14.419, 3.0218, 7.4558], [3.4692, -0.2266, 7.4558], [1.6417, -0.1616, 9.3671], [11.1356, 3.0868, 9.3671], [6.7526, -1.8828, 6.5], [16.2465, 1.3656, 6.5], [9.3081, -3.475, 7.4558], [8.5802, -0.2266, 7.4558], [6.7526, -0.1616, 9.3671], [6.0247, -3.41, 9.3671], [10.2611, -1.5266, 8.2363], [12.7381, -4.775, 8.2363], [10.1826, -5.3584, 8.5866], [12.8165, -2.11, 8.5866], [15.372, -1.5266, 8.2363], [7.6271, 1.7218, 8.2363], [5.0717, 1.1384, 8.5866], [7.7056, 4.3868, 8.5866], [10.2611, 4.9703, 8.2363], [12.7381, 1.7218, 8.2363], [10.1826, 1.1384, 8.5866], [12.8165, 4.3868, 8.5866], [5.1501, -1.5266, 8.2363], [7.6271, -4.775, 8.2363], [15.2935, 1.1384, 8.5866], [7.7056, -2.11, 8.5866], [14.4117, -1.8262, 10.3467], [3.469, 1.4461, 10.3532], [11.8338, -5.0644, 12.2641], [11.0884, -1.7682, 12.1474], [4.1486, -0.2698, 13.289], [13.7325, -3.5975, 13.2973], [0.8818, -0.2676, 14.9964], [9.3029, 4.6725, 10.3368], [8.5764, 1.4348, 10.3226], [6.7388, 1.4643, 12.2459], [16.2811, -1.7637, 12.2078], [9.281, -0.2581, 13.1257], [8.5727, 3.022, 13.2408], [6.8024, 3.0005, 14.9818], [6.0015, -0.3016, 14.9632], [4.1885, -1.8331, 10.3474], [13.6953, 1.4261, 10.3395], [11.8208, 1.4439, 12.271], [11.1618, 4.7183, 12.2238], [14.397, -0.2301, 13.2276], [13.6773, 2.9111, 13.334], [11.8402, 2.9207, 14.9776], [10.2615, -0.0166, 15.325], [9.2851, -1.8422, 10.3176], [8.5831, -5.0721, 10.3387], [16.9506, 1.4747, 12.2424], [6.0358, -1.7674, 12.2169], [19.5372, -0.2364, 13.2814], [8.6497, -3.5193, 13.2906], [6.8054, -3.5015, 14.9489], [16.2027, -0.2725, 14.9614], [12.2396, -1.1846, 15.8309], [11.9139, -3.4109, 15.0519], [10.2631, -6.3937, 11.1256], [12.7455, -3.1294, 11.2184], [10.1791, -3.7398, 11.4264], [12.8176, -0.453, 11.4249], [10.3335, -4.8002, 14.0401], [12.7432, -1.641, 13.6735], [10.2284, -2.107, 14.2157], [2.5656, 1.0618, 14.3073], [5.1374, 0.1155, 11.15], [7.6315, 3.3595, 11.1231], [5.0786, 2.7822, 11.4524], [17.9486, -0.4514, 11.4567], [5.2165, 1.6449, 14.0039], [17.8295, -1.5595, 13.9757], [15.3386, -2.2211, 14.1741], [7.7137, 1.0349, 14.2633], [10.2546, 0.1179, 11.0757], [12.7415, 3.3358, 11.17], [10.175, 2.7772, 11.4526], [2.604, -0.4784, 11.4321], [10.2153, 1.7052, 13.9419], [12.6989, 4.8839, 13.9862], [10.2108, 4.3078, 14.2138], [12.656, 0.9034, 14.306], [15.3812, 0.1211, 11.116], [7.6251, -3.1401, 11.1567], [15.2812, 2.7848, 11.4682], [7.6959, -0.4661, 11.4184], [15.4059, 1.6634, 13.9983], [7.619, -1.5801, 13.9235], [5.1012, -2.2349, 14.1934], [17.903, 1.0378, 14.2259]]}}}, "across [100]": {"the hops in one period of r²SCAN's route, each in some orientation and sense": [1, 1], "limiting hop": {"r²SCAN": 1, "PBEsol": 1, "RPBE": 1}, "migration barrier, eV": {"r²SCAN": 0.27, "PBEsol": 0.26, "RPBE": 0.22, "spread": "0.04 eV, or 18% of their mean size"}, "activation energy, with its formation, eV": {"r²SCAN": 0.43, "RPBE": 0.43, "spread": "0.01 eV, or 1% of their mean size"}, "rates": {"r²SCAN unstable mode, i THz": 1.9, "r²SCAN Vineyard prefactor from form 1, in the fixed cell, THz": 1.4, "log10 of the passages over one such saddle each way, per second, over the number of defects in the lowest form": {"100 °C": {"r²SCAN": 8.5, "PBEsol": 8.6, "RPBE": 9.1, "spread": 0.6}, "300 °C": {"r²SCAN": 9.8, "PBEsol": 9.8, "RPBE": 10.2, "spread": 0.4}, "400 °C": {"r²SCAN": 10.1, "PBEsol": 10.2, "RPBE": 10.5, "spread": 0.4}}}, "log10 of the defect's own diffusion coefficient at 300 °C, in cm²/s": {"r²SCAN": -5.2, "PBEsol": -5.1, "RPBE": -4.8}, "log10 of δD, in cm³/s": {"100 °C": {"r²SCAN": -15.4, "RPBE": -15.5, "spread": 0.1}, "300 °C": {"r²SCAN": -13.4, "RPBE": -13.5, "spread": 0.1}, "400 °C": {"r²SCAN": -12.9, "RPBE": -12.9, "spread": 0.0}}, "limiting saddle, in r²SCAN": {"moving atoms": [{"element": "Si", "off the straight line": 0.45, "neighbours": {"Ni": "1 at 2.29, 1 at 2.33", "Si": "1 at 2.35, 1 at 2.89"}, "Bader charge": 0.32}], "structure": {"elements, in order": "Si24Ni16Si33Ni32", "positions": [[11.8635, -1.8828, 6.5], [11.1356, -5.1312, 6.5], [14.419, -3.475, 7.4558], [13.6911, -0.2266, 7.4558], [11.8635, -0.1616, 9.3671], [11.1356, -3.41, 9.3671], [16.9744, -1.8828, 6.5], [6.0247, 1.3656, 6.5], [9.3081, 3.0218, 7.4558], [18.802, -0.2266, 7.4558], [16.9744, -0.1616, 9.3671], [6.0247, 3.0868, 9.3671], [11.8635, 4.614, 6.5], [11.1356, 1.3656, 6.5], [14.419, 3.0218, 7.4558], [3.4692, -0.2266, 7.4558], [1.6417, -0.1616, 9.3671], [11.1356, 3.0868, 9.3671], [6.7526, -1.8828, 6.5], [16.2465, 1.3656, 6.5], [9.3081, -3.475, 7.4558], [8.5802, -0.2266, 7.4558], [6.7526, -0.1616, 9.3671], [6.0247, -3.41, 9.3671], [10.2611, -1.5266, 8.2363], [12.7381, -4.775, 8.2363], [10.1826, -5.3584, 8.5866], [12.8165, -2.11, 8.5866], [15.372, -1.5266, 8.2363], [7.6271, 1.7218, 8.2363], [5.0717, 1.1384, 8.5866], [7.7056, 4.3868, 8.5866], [10.2611, 4.9703, 8.2363], [12.7381, 1.7218, 8.2363], [10.1826, 1.1384, 8.5866], [12.8165, 4.3868, 8.5866], [5.1501, -1.5266, 8.2363], [7.6271, -4.775, 8.2363], [15.2935, 1.1384, 8.5866], [7.7056, -2.11, 8.5866], [14.4158, -1.8338, 10.3372], [3.4659, 1.4479, 10.3457], [11.82, -5.0405, 12.2323], [11.0922, -1.7623, 12.1631], [4.1803, -0.2812, 13.2728], [13.7356, -3.5872, 13.2902], [11.8518, -3.5065, 15.0481], [0.8817, -0.282, 14.9755], [9.297, 4.6693, 10.3363], [8.5804, 1.4294, 10.3373], [6.7228, 1.4701, 12.2253], [16.2782, -1.7896, 12.2364], [9.3159, -0.2877, 13.2988], [8.6248, 2.9468, 13.267], [6.8525, 2.9572, 15.0127], [6.0025, -0.2938, 14.9756], [4.1858, -1.8237, 10.3374], [13.6981, 1.4199, 10.3351], [11.8275, 1.4622, 12.2376], [11.1685, 4.7147, 12.2176], [14.4268, -0.2334, 13.206], [13.7114, 2.9587, 13.2731], [11.9033, 2.9516, 14.9637], [11.1955, -0.4042, 15.0222], [9.285, -1.8188, 10.3248], [8.5836, -5.0775, 10.3389], [16.9412, 1.4683, 12.2207], [6.0476, -1.7734, 12.2089], [19.5296, -0.2795, 13.2651], [8.5947, -3.5468, 13.2445], [6.8082, -3.512, 14.9644], [16.2476, -0.2772, 14.9274], [3.4121, 4.3212, 15.8154], [10.2571, -6.3966, 11.1225], [12.7438, -3.1174, 11.2081], [10.1692, -3.7211, 11.4362], [12.8199, -0.4616, 11.4288], [10.2917, -4.8461, 14.0092], [12.7504, -1.5897, 13.7356], [10.2031, -2.2489, 14.1676], [2.5558, 1.0156, 14.2055], [5.1395, 0.1119, 11.1317], [7.6344, 3.3559, 11.1392], [5.0685, 2.7814, 11.4459], [17.9401, -0.4641, 11.4583], [5.2131, 1.6472, 13.9959], [17.8414, -1.608, 13.969], [15.3455, -2.2453, 14.3018], [7.6774, 1.0085, 14.197], [10.2473, 0.1189, 11.1278], [12.7422, 3.349, 11.1347], [10.1791, 2.7815, 11.4448], [2.6016, -0.4612, 11.4429], [10.3043, 1.6273, 14.0053], [12.7128, 4.8952, 13.9732], [10.231, 4.2685, 14.2049], [12.782, 1.0042, 14.2163], [15.3809, 0.1018, 11.1133], [7.6204, -3.1424, 11.1245], [15.2812, 2.7829, 11.4495], [7.7108, -0.4545, 11.4485], [15.4082, 1.6541, 14.003], [7.5956, -1.599, 13.9382], [5.1114, -2.2327, 14.194], [17.9079, 1.0267, 14.1998]]}}}}, "for reference, copper's adatom on (111), calculated alike": {"migration barrier, eV": {"r²SCAN": 0.05, "PBEsol": 0.05, "RPBE": 0.05}, "activation energy, with its formation, eV": {"r²SCAN": 0.94, "PBEsol": 0.99, "RPBE": 0.75}}, "run_times": ["r²SCAN relaxation of the crystal, and its stresses in each functional, in the DFT code (8 atoms): 118 s on 16 vCPUs (AMD EPYC).", "r²SCAN relaxation of the clean face in the DFT code (26 atoms): 26 s on 16 vCPUs (AMD EPYC).", "r²SCAN relaxation (104 atoms): 48 s on 16 vCPUs (AMD EPYC).", "r²SCAN single point, with a search for lower electronic states, in the DFT code (104 atoms): 541 s on 16 vCPUs (AMD EPYC).", "PBEsol single point, with a search for lower electronic states, in the DFT code (104 atoms): 213 s on 16 vCPUs (AMD EPYC).", "RPBE single point, with a search for lower electronic states, in the DFT code (104 atoms): 314 s on 16 vCPUs (AMD EPYC).", "r²SCAN vibrations in the DFT code, 4 runs (104 to 105 atoms): 68 to 470 s each on one H200.", "search for forms and paths on a learned potential (105 atoms): 669 s on 16 vCPUs (Intel Xeon).", "r²SCAN single points on proposed structures in the DFT code, 3 runs (105 atoms): 118 to 176 s each on 16 vCPUs (AMD EPYC).", "r²SCAN relaxation (105 atoms): 10 s on one H200.", "r²SCAN relaxation (105 atoms): 11 s on one H100.", "r²SCAN climbing-image elastic band in the DFT code, 2 runs (105 atoms): 29 to 30 s each on one H200.", "r²SCAN climbing-image elastic band in the DFT code (105 atoms): 36 s on one H100.", "r²SCAN single point, with a search for lower electronic states, in the DFT code, 5 runs (105 atoms): 27 to 38 s each on one H200.", "PBEsol single point, with a search for lower electronic states, in the DFT code, 4 runs (105 atoms): 15 to 18 s each on one H200.", "RPBE single point, with a search for lower electronic states, in the DFT code, 5 runs (105 atoms): 15 to 22 s each on one H200.", "PBEsol single point, with a search for lower electronic states, in the DFT code (105 atoms): 17 s on one H100."]}